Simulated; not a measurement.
{"formula": "Y2O3", "space_group": "P-3m1", "property": "point defect", "of": {"defect": "Mg on Y's site"}, "method": {"name": "r²SCAN supercell at one k-point, searched from several starting structures in PBEsol, corrected for its size, and set against HSE06's band edges", "program": "VASP 6.6.1, with our DFT code for the band edges and the permittivity, and pydefect 0.10.1 for the correction", "known_error": "Twenty-four acceptors' levels were 0.26 eV from measured ones on average, and mostly too deep, and localised holes were up to 0.8 eV too deep; formation energies were 0.5 eV off for Schottky and Frenkel pairs, nearly all in halides, and a like calculation of neutral oxygen vacancies was 0.8 eV off."}, "notes": ["Charges from +3 to −1 were calculated, in a supercell of 70 atoms whose images lie 9.7 Å apart. There, at one mean-value k-point, away from Γ, VASP relaxed 14 defect structures with PBEsol, and then, with r²SCAN, the best at each charge that the defect held. A relaxation stops, often at its first step in the second functional, once it is predicted to gain under 4 meV more in the first or 8 meV in the second, and that gain is counted. One that runs out of steps may have up to 50 meV left. The size correction (after Kumagai and Oba) uses a static permittivity of 18.7 to 19.1 by axis.", "This Mg has no valence electron left to give once the defect's charge is −1, so at +1 the further holes are on the host's atoms. Only the nearest neighbours are listed, so longer bonds may be left out. HSE06 often makes so wide a gap too narrow, by a few tenths of an eV or, in the widest, by over 2 eV, so levels may lie further from one edge or both than is given, and one just inside the true gap may be missed. The edges' error also passes into the formation energies of charged states, and of those with a shallow or localised carrier.", "The remaining notes are on the crystal's structure and ground state.", "The gap in r²SCAN is typically 20 to 30% too narrow, by our tests."], "caution": "Some of these results are doubtful; see the notes after them.", "structure": {"cell": {"a": 3.656, "c": 5.847}, "sites": [["Y", "2d", "1/3", "2/3", 0.2492], ["O", "1a", 0, 0, 0], ["O", "2d", "1/3", "2/3", 0.6467]], "relaxed_in": "r²SCAN", "starting_structure": "a calculated one from the Open Quantum Materials Database"}, "values": {"host_band_gap_eV": 5.75, "stable_charges": [1, 0, -1], "further_charges_may_be_stable": true, "transition_levels": [{"charges": "+1/0", "above_valence_band_eV": null, "below_conduction_band_eV": null}, {"charges": "0/-1", "above_valence_band_eV": 1.01, "below_conduction_band_eV": 4.73, "kind": "hole localised at the defect"}], "formation_energy_with_fermi_level_at_valence_band_top_eV": {"+1": 1.54, "0": 1.85, "-1": 2.86}, "formation_energy_with_fermi_level_in_mid_gap_eV": -0.01, "growth_for_these_energies": {"favours_the_defect": "most", "chemical_potentials_from_elements_at_0_K_eV": {"Mg": -4.85, "Y": -7.89}, "in_equilibrium_with": ["O₂ gas at 1000 K and 1 bar", "solid MgO from the Materials Project"]}, "unpaired_electrons": {"+1": 0, "0": 1, "-1": 0}, "capture_of_a_carrier": {"charge_before": 0, "captures": "electron", "zero_phonon_line_eV": 4.73, "relaxation_energy_eV": 1.43, "mean_phonon_energy_meV": 46, "huang_rhys_factor": 31.2, "classical_barrier_to_nonradiative_capture_eV": 1.92, "emission_peak_if_radiative_eV": 3.31, "emission_width_at_300_K_eV": 0.71}}, "ground_state": {"method": "r²SCAN", "program": "our DFT code", "energy_above_hull_meV_per_atom": 55, "magnetic_order": "none"}, "notes_on_the_results": {"notes": ["Aligned by the mean electrostatic potential, HSE06's valence-band top lies 0.73 eV below r²SCAN's, and its conduction-band bottom 0.32 eV above r²SCAN's, whose gap is 4.69 eV with the supercell's settings. Unless it is said below, a deep level stays put while those edges move, so its depth changes by that edge's shift.", "The level (+1/0) isn't settled, since if the localised hole comes out too deep, it comes out too near the valence band. The crossing (+1/−1) doesn't depend on that, and lies 0.66 eV above the valence-band top. At the level (0/−1) the hole is localised on a single O (one with 5 Y neighbours). Its energy is taken from the orbital that it empties, in the distorted cell with that orbital filled, since r²SCAN would spread it out, and moves with the valence-band top from r²SCAN to HSE06.", "At a charge of −1, it has 4 O at 1.97 to 2.06 Å, where Y had 7 O at 2.20 to 2.56 Å (of which 3 O are now 3.07 Å away), and lies 0.5 Å off the site. At a charge of +1, it has 6 O at 2.00 to 2.73 Å, where Y had 7 O at 2.20 to 2.56 Å (of which 1 O is now 2.86 Å away), and lies 0.5 Å off the site, and one O atom has moved 1.0 Å towards the defect's site, and two O have formed a bond of 1.53 Å. At a charge of 0 the defect has the localised hole. 57% of its orbital is on one O, with 25% in all on two more O nearby. The first O's 5 bonds to Y, of 2.34 to 2.63 Å, change by between −0.18 and +0.34 Å. The O moves 0.30 Å relative to those neighbours. Farther out, one O at 3.02 Å moves most, by 0.96 Å.", "At a charge of 0 the defect can capture an electron from the conduction-band bottom, which frees 4.73 eV. The atoms then move, by 7.0 amu^½ Å in mass-weighted distance, and give 1.43 eV to phonons, so the emission peaks at 3.31 eV. Of that relaxation, 0.38 eV is the correction for the cell's size, mostly for the ions' polarisation beyond it. The motion and its forces are only those within the cell. By the forces that set off that motion, the phonons' mean energy is 46 meV, and so the Huang–Rhys factor is 31. That makes the band 0.60 eV wide at half its height in the cold, and 0.71 eV at 300 K. The two states' parabolas cross 1.9 eV up, which is the classical barrier to capture without light. Any error in HSE06's gap passes into these energies. Stiff modes rule the phonons' mean energy, so the Huang–Rhys factor is a lower bound. In our tests in GaN, this method's emission peaks were 0.15 to 0.9 eV too low.", "These further numbers aren't settled. A state at a charge of +2 isn't counted, since this method can't put a further, loosely held hole on the same footing as the trapped first one. If it is counted, then by r²SCAN's own states, at +2, +1, 0 and −1, without the trapped one, (+2/+1) lies 0.43 eV above the valence-band top.", "By this method a hole also traps itself in the perfect crystal, by 0.33 eV, so no more than the rest of its depth binds it to the defect.", "These numbers aren't settled, and are only for information. Counted from the valence-band top, the runs put the level (+1/0) at 0.31 eV.", "O₂ is taken as no richer than at 1000 K and 1 bar, and all else is at 0 K. With the Fermi level less than 2.88 eV below the conduction-band bottom its energy is below zero, so it would form until it had pushed the Fermi level back.", "The remaining notes are on the crystal's structure and ground state.", "The crystal lies 55 meV per atom above another structure of this formula, a measured one (COD 1513300) in space group Ia-3."]}, "run_times": {"this_property": ["Our DFT code, r²SCAN single point (5 atoms, 196 k-points): 2 s on 4 vCPUs (AMD EPYC 9R45).", "Our DFT code, HSE06 single point with band energies (5 atoms, 100 k-points, bands at 2 k-points): 12 s on 16 vCPUs (AMD EPYC).", "Our DFT code, r²SCAN single point with band energies (5 atoms, 320 k-points, bands at 4 k-points): 6 s on 4 vCPUs (AMD EPYC).", "Our DFT code, r²SCAN DFPT Γ-point phonons, permittivity and Born charges with their ground state (5 atoms, 196 k-points, further k-points of its own for the field's response): 24 s on 4 vCPUs (Intel Xeon Platinum 8175M).", "pydefect, finite-size charge corrections, 21 runs: 2 to 4 s each on 4 vCPUs, summing to 51 s.", "Its runs, timed or not, include those on the perfect crystal, and any on an element, but not those behind its hull of competing phases."]}}